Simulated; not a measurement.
{"formula": "ScNpCl6", "space_group": "C2/m", "property": "relaxed structure and formation energy", "method": {"name": "r²SCAN+rVV10", "program": "dft", "known_error": "On compounds of Pa to Cm in our tests, with or without rVV10, it missed over 50 measured formation enthalpies by 0.07 to 0.08 eV per atom and 147 volumes by 2.2% on average."}, "notes": ["A learned potential took the relaxation's first steps, and DFT finished it. No distortion of lower symmetry was looked for, except any that an order of spins or orbitals brings, so the crystal may be unstable against one.", "The values with spin–orbit coupling rest on a further run, with no atom moved and the spins started along c. All the others leave it out. With Pa to Cm we haven't tested the coupling's effect on the formation energy against measurement, and it can differ much between functionals and between programs.", "The hull is built from a list of measured and predicted phases of these elements, in the same method. Most of those were relaxed by a learned potential and then loosely by DFT, which in a few left the potential's cell as it was.", "In our tests the cohesive energies of 22 transition metals missed by 0.4 eV per atom on average, and a compound carries its elements' errors in proportion.", "In our tests the cohesive energies of Th to Cm missed by up to 1 eV per atom.", "A label such as Cl1 counts that element's sites, in the structure's order.", "Our list of phases has no other structure of this formula, so none was compared.", "A partly filled 5f shell has several states in r²SCAN, and a calculation can end in one that is up to 0.1 eV per atom above the lowest, with another gap and another ranking of the magnetic orders.", "The moments on neptunium are the spins alone, without the orbital moment, which opposes the spin and is usually as large or larger. The real moments on neptunium, and their order, may be quite different, or they may vanish.", "Neptunium has no stable isotope, so this crystal is radioactive.", "With spin–orbit coupling a gap in r²SCAN+rVV10 is usually too narrow, so it needn't be nearer the real one than the gap without.", "r²SCAN+rVV10 can choose the wrong magnetic order, or give one to a crystal that really has none."], "caution": "Some of these results are doubtful; see the notes after them.", "values": {"formation_energy_eV_per_atom": -2.435, "energy_above_hull_meV_per_atom": 87, "cohesive_energy_eV_per_atom": 4.56, "band_gap_eV": 1.54, "gap_is_direct": false, "least_direct_gap_eV": 1.59, "density_g_per_cm3": 3.74, "volume_Å3_per_atom": 27.44, "magnetic_order": "ferromagnetic", "kind_of_order_is_decided_in_this_method": false, "net_moment_μB_per_formula_unit": 4.0, "formation_energy_with_spin_orbit_eV_per_atom": -2.404, "band_gap_with_spin_orbit_eV": 1.26, "dimensions_of_bonding": 2, "is_polar": false, "nearest_neighbours_Å": {"Sc–Cl": 2.49, "Np–Cl": 2.72}, "neighbours": {"Sc": "6 Cl at 2.49 Å [ScCl₆ octahedron]", "Np": "6 Cl (2 at 2.72 and 4 at 2.75 Å) [NpCl₆ octahedron, angles 78 to 102°]", "Cl1": "1 Sc at 2.49 Å and 1 Np at 2.72 Å", "Cl2": "1 Sc at 2.49 Å and 1 Np at 2.75 Å"}, "shortest_distances_of_other_pairs_Å": {"Sc–Np": 3.92}, "lowest_mixture_of_other_formulas": [{"formula": "NpCl3", "space_group": "P6_3/m", "share_of_atoms": 0.5, "formation_energy_eV_per_atom": -2.533, "structure_is_from": "the Materials Project"}, {"formula": "ScCl3", "space_group": "R-3", "share_of_atoms": 0.5, "formation_energy_eV_per_atom": -2.51, "structure_is_from": "the Materials Project"}], "energy_above_that_mixture_meV_per_atom": 87}, "structure": {"cell": {"a": 6.585, "b": 10.761, "c": 6.449, "beta": 106.12}, "sites": [["Sc", "2a", 0, 0, 0], ["Np", "2d", 0, 0.5, 0.5], ["Cl", "4i", 0.2492, 0, 0.7725], ["Cl", "8j", 0.2188, 0.1611, 0.2377]], "relaxed_in": "r²SCAN+rVV10", "before_relaxation": {"source": "a calculated one from the Alexandria database", "space_group": "C2/m", "cell": {"a": 6.604, "b": 12.3, "c": 6.487, "beta": 106.36}, "sites": [["Sc", "2a", 0, 0, 0], ["Np", "2d", 0, 0.5, 0.5], ["Cl", "4i", 0.2413, 0, 0.7607], ["Cl", "8j", 0.2276, 0.1417, 0.2339]]}}, "notes_on_the_results": {"notes": ["The lowest orders that were compared lie within 1 meV per magnetic atom of each other, so in this method the crystal would order only below about 10 K, if at all, unless other pairs of spins couple more strongly.", "Through its 6 Cl, Sc shares edges with 2 Np, and corners with 2 Np. Through its 6 Cl, Np shares edges with 2 Sc, and corners with 2 Sc.", "The strongest bonds, judged by their lengths, form layers, and the shortest contact between those is Cl–Cl at 3.65 Å.", "The formation energy is relative to hcp Sc (ferromagnetic in r²SCAN+rVV10, unlike the real metal; the moments lower that metal by about 40 meV per Sc atom), α-Np and Cl₂ molecules.", "The magnetic order is undecided, since the lowest states are too close to rank with confidence.", "The gap depends on the order: in r²SCAN+rVV10 and on the same k-points, another state, with opposed spins and no net moment, has a gap that is 0.10 eV wider.", "The band gap is indirect, from Γ to the zone-boundary point k = (0, 1, 0). Both edges of the gap belong to the majority spin. The least direct gap within one spin lies at the zone-boundary point k = (0, 1, 0). r²SCAN puts the filled 5f levels of neptunium too high and the empty ones too low, so the real gap may be much wider than r²SCAN's, as it was by 1.5 to 2 eV in our tests of three dioxides. Here k is in the reciprocal axes of the conventional cell."]}, "run_times": {"relaxation_and_ground_state": ["The learned potential PET-OMat, first guess at the structure, which DFT may not use (8 atoms): 11 s on 4 vCPUs (AMD EPYC).", "r²SCAN+rVV10 single point, 5 runs (8 atoms, spin-polarised): from 35 s (48 k-points, light settings) to 2.2 min (36 k-points) on 4 vCPUs (Intel Xeon), summing to 4.8 min.", "r²SCAN+rVV10 single point, 12 runs (spin-polarised, light settings): from 7 s (16 atoms, 30 k-points) to 40 s (16 atoms, 72 k-points) on 16 vCPUs, summing to 5.1 min.", "r²SCAN+rVV10 relaxation, 5 runs (spin-polarised): from 63 s (8 atoms, 45 k-points, 5 steps) to 3.5 min (16 atoms, 96 k-points, 2 steps) on 16 vCPUs (Intel Xeon), summing to 11 min.", "r²SCAN+rVV10 single point with band energies, 2 runs (8 atoms, 192 k-points, spin-polarised): 45 s (bands at 10 k-points) and 62 s (bands at 76 k-points) on 16 vCPUs (Intel Xeon).", "r²SCAN+rVV10 single point with band energies (8 atoms, 24 k-points, bands at 13 k-points, spin-polarised): 88 s on 4 vCPUs (Intel Xeon).", "r²SCAN+rVV10+SOC single point with band energies, 2 runs (8 atoms, 24 k-points): 2.0 min (bands at 13 k-points) and 4.0 min (with a search for the band edges over many further k-points) on 16 vCPUs (Intel Xeon).", "Together these used 6.8 vCPU-hours."]}}